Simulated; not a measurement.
{"formula": "Cs2PbIBrCl2", "space_group": "I4mm", "property": "orbital make-up of the electronic states", "method": {"name": "r²SCAN+rVV10, with Löwdin's projections of the states", "program": "our DFT code", "known_error": "In our tests on 61 crystals, our DFT code and VASP agreed within 0.05 eV on a centre and 1 point on a share nine times in ten, but another choice of orbitals often changes a share by 10 to 60% of itself, and typically moves a centre by 0.1 eV, or by 0.3 for an early metal's d and 0.7 for a metal's p."}, "notes": ["Our DFT code projects the states on free atoms' orbitals, made orthogonal by Löwdin's method, and our own script averages over energy, so counts and shares are approximate.", "A shell's centre is the mean energy of the middle 80% of its filled states, over all its element's atoms, and its marks are the means around their 10% and 90% points. Its count includes its share of the bonds, so a formally empty shell has one too.", "Energies are from the valence-band top, and states are counted down to −17 eV. A shell may have gaps between its marks, so its centre is a mean and needn't be a level. Weight in a distant band can pull a mark far out, and the centre too.", "The shares of the highest filled and the lowest empty state are means over any states that are degenerate with them. Those within 0.3 eV can differ, since a flatter band nearby can outweigh that state.", "The rest of the states lies in shells that aren't named, such as most elements' outer s, or in no orbital, as between the atoms. Most metals' empty p shells aren't projected on, so their neighbours' counts and shares take in part of that weight.", "The empty d shell of Cs isn't projected on, so the other atoms' shares take in part of that weight.", "These states are calculated without spin–orbit coupling, which would split Br 4p, Cs 5p, I 5p and Pb 6p.", "The remaining notes are on the crystal's structure and ground state.", "Without spin–orbit coupling, the gap in r²SCAN+rVV10 of a halide of Tl or Pb is typically about 10% too narrow.", "With spin–orbit coupling a gap in r²SCAN+rVV10 is usually too narrow, so it needn't be nearer the real one than the gap without."], "values": {"filled_shells": {"Cs 5p": {"electrons_per_atom": 6.0, "centre_eV": -7.63, "lower_mark_eV": -7.7, "upper_mark_eV": -7.5}, "Pb 6s": {"electrons_per_atom": 1.9, "centre_eV": -6.59, "lower_mark_eV": -9.1, "upper_mark_eV": -0.8}, "Pb 6p": {"electrons_per_atom": 1.4, "centre_eV": null, "lower_mark_eV": null, "upper_mark_eV": -1.9}, "I 5p": {"electrons_per_atom": 5.6, "centre_eV": -1.1, "lower_mark_eV": -2.0, "upper_mark_eV": -0.7}, "Br 4p": {"electrons_per_atom": 5.6, "centre_eV": -1.58, "lower_mark_eV": -2.5, "upper_mark_eV": -1.0}, "Cl 3p": {"electrons_per_atom": 5.6, "centre_eV": -2.81, "lower_mark_eV": -4.5, "upper_mark_eV": -1.9}}, "shares_within_0.3_eV_of_the_valence_band_top_percent": {"Cl 3p": 30, "Pb 6s": 25, "I 5p": 22, "Br 4p": 18, "Pb 6p": 2, "the rest": 2}, "shares_within_0.3_eV_of_the_conduction_band_bottom_percent": {"Pb 6p": 80, "Cl 3p": 2, "Br 4p": 1, "I 5p": 1, "the rest": 16}, "shares_of_the_highest_filled_state_percent": {"Cl 3p": 39, "Pb 6s": 28, "I 5p": 16, "Br 4p": 15, "the rest": 2}, "shares_of_the_lowest_empty_state_percent": {"Pb 6p": 80, "Br 4p": 1, "I 5p": 1, "the rest": 18}}, "structure": {"cell": {"a": 5.622, "c": 18.43}, "sites": [["Cs", "2a", 0, 0, 0], ["Cs", "2a", 0, 0, 0.2647], ["Pb", "2a", 0, 0, 0.6234], ["I", "2a", 0, 0, 0.7986], ["Br", "2a", 0, 0, 0.4627], ["Cl", "4b", 0, 0.5, 0.1274]], "relaxed_in": "r²SCAN+rVV10", "starting_structure": "a calculated one from the Open Quantum Materials Database"}, "ground_state": {"method": "r²SCAN+rVV10", "program": "our DFT code", "energy_above_hull_meV_per_atom": 8, "magnetic_order": "none"}, "notes_on_the_results": {"notes": ["Part of Pb 6p lies far down, among the s bands, which pull its lower mark down to −14.8 eV, and can pull its centre too, which comes out at −4.96 eV, so neither is given as a value.", "The highest energy at which Cs 5p holds most of the states is −7.47 eV, with no empty range between that and the next filled states."]}, "run_times": {"this_property": ["Our DFT code, r²SCAN+rVV10 single point with density of states (7 atoms, 5×5×5 k-mesh, 11×11×11 k-mesh for the density of states): 31 s on 16 vCPUs (Intel Xeon)."]}}